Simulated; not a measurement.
{"formula": "Na2DyTmSe4", "space_group": "P2/m", "property": "effective masses", "method": {"name": "r²SCAN+rVV10 without spin–orbit coupling or phonons, as the bare bands' conductivity masses, averaged over each edge's carriers at 300 K", "program": "Our DFT code and BoltzTraP2 26.3.1", "known_error": "We have no test with 4f electrons in the core, and in our tests against HSE06 with spin–orbit coupling, r²SCAN's mean masses were 8% off for the electrons of 12 semiconductors and 13% off for the holes of nine, which were mostly too light."}, "notes": ["A carrier's mass is the harmonic mean over directions.", "The distance to the next band is the least at one k-point, among the states within 0.1 eV of the edge.", "Real 4f levels, which are left out, can lie within the gap, and then take the place of a band edge.", "Coordinates of k are in the reciprocal axes of the conventional cell.", "The remaining notes are on the crystal's structure and ground state.", "Dy and Tm are calculated as trivalent, with their 4f electrons held in the core, so those moments and levels are left out. Their PAW files are pslibrary's, regenerated with an added f projector that was set by agreement with VASP.", "Tm's empty 4f level may really lie below the conduction band, and narrow the gap.", "The gap in r²SCAN+rVV10 is usually too narrow, unless a real 4f level lies inside it."], "values": {"electron_mass_mₑ": 0.51, "electron_masses_by_direction_mₑ": {"along b": 0.45, "at 3° from a": 0.46, "at 3° from the normal to the ab plane": 0.69}, "electron_density_of_states_mass_mₑ": 1.1, "effective_density_of_conduction_states_at_300_K_per_cm3": 2.8e+19, "conduction_bottom_at": "zone-boundary point k = (0.5, 0.5, −0.5)", "distance_to_the_next_conduction_band_eV": 0.01, "hole_mass_mₑ": 0.71, "hole_masses_by_direction_mₑ": {"along a": 0.52, "along b": 0.52, "normal to the ab plane": 3.0}, "hole_density_of_states_mass_mₑ": 1.4, "effective_density_of_valence_states_at_300_K_per_cm3": 4.3e+19, "valence_top_at": "Γ", "distance_to_the_next_valence_band_eV": 0.0}, "structure": {"cell": {"a": 7.061, "b": 4.076, "c": 7.252, "beta": 108.94}, "sites": [["Na", "1a", 0, 0, 0], ["Na", "1e", 0.5, 0.5, 0], ["Dy", "1f", 0, 0.5, 0.5], ["Tm", "1g", 0.5, 0, 0.5], ["Se", "2m", 0.2468, 0, 0.7319], ["Se", "2n", 0.2594, 0.5, 0.2696]], "relaxed_in": "r²SCAN+rVV10", "starting_structure": "a calculated one from the Alexandria database"}, "ground_state": {"method": "r²SCAN+rVV10", "program": "our DFT code", "energy_above_hull_meV_per_atom": 1, "magnetic_order_without_4f_moments": "none"}, "notes_on_the_results": {"notes": ["The conduction band comes within 0.02 eV of its bottom at Γ too.", "Two bands meet at the valence top, to within 5 meV."]}, "run_times": {"this_property": ["Our DFT code, r²SCAN+rVV10 single point with band energies (8 atoms, 54 k-points, bands at 78 k-points): 24 s on 4 vCPUs (Intel Xeon).", "Our DFT code, r²SCAN+rVV10 single point with band energies, 4 runs (8 atoms, 54 k-points): from 10 s (bands at 263 k-points) to 27 s (bands at 320 k-points) on 16 vCPUs (Intel Xeon), summing to 69 s.", "BoltzTraP2, band interpolation and Boltzmann transport (8 atoms, 5 bands, 598 irreducible k-points): 7 s on 4 vCPUs (AMD EPYC).", "Together these used 20 vCPU-minutes."]}}